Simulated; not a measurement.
{"formula": "ZrPd", "space_group": "Cmcm", "property": "relaxed structure and ground state", "method": {"name": "r²SCAN", "program": "ABINIT 10.8.3", "in_general": "The crystal is relaxed with density functional theory in ABINIT, a plane-wave PAW code, using r²SCAN, a meta-GGA functional, with spin. DFT starts from a learned potential's guess (PET-MAD or PET-OMat) where that lies near the starting structure, and from the starting structure too where the guess goes far. A few collinear magnetic orders are tried wherever a moment survives, and the relaxation keeps the starting symmetry unless such an order lowers it. All this is at 0 K, for perfectly ordered crystals, without zero-point energy, spin–orbit coupling, a Hubbard U or long-range dispersion forces. ABINIT's PAW files are the JTH set, which was made with PBE."}, "structure": {"cell": {"a": 3.375, "b": 10.418, "c": 4.339}, "sites": [["Zr", "4c", 0, 0.1408, 0.25], ["Pd", "4c", 0, 0.4107, 0.25]], "relaxed_in": "r²SCAN", "starting_structure": "a calculated one from the Materials Project", "before_relaxation": {"space_group": "Cmcm", "cell": {"a": 3.377, "b": 10.417, "c": 4.333}, "sites": [["Zr", "4c", 0, 0.1408, 0.25], ["Pd", "4c", 0, 0.4108, 0.25]]}}, "values": {"volume_Å3_per_atom": 19.07, "density_g_per_cm3": 8.6, "formation_energy_eV_per_atom": -0.671, "band_gap_eV": 0.0, "magnetic_order": "none"}, "notes_on_the_results": {"notes": ["Relaxed ZrPd: space group Cmcm, 4 atoms in the primitive cell, 19.07 Å³ per atom, 8.60 g/cm³", "Neighbours: Zr has 7 Pd (4 at 2.80, 1 at 2.81 and 2 at 2.93 Å) and 8 Zr (2 at 3.38, 4 at 3.57 and 2 at 3.65 Å). Pd has 7 Zr (4 at 2.80, 1 at 2.81 and 2 at 2.93 Å) and 2 Pd at 2.86 Å.", "Formation energy: −0.671 eV per atom, from ω-Zr (space group P6/mmm, lower in r²SCAN than its usual form) and fcc Pd (space group Fm-3m, ferromagnetic in r²SCAN, unlike the real metal; the moments lower it by about 10 meV per atom).", "Magnetism: no moments. No lower state came from starting with parallel spins.", "Band gap (r²SCAN): none, so it is a metal. The density of states at the Fermi level, averaged over about 0.1 eV, is 0.54 per eV per atom."]}, "run_times": {"this_calculation": ["ABINIT, r²SCAN single point, 3 runs (4 atoms, light settings): from 1.8 min (320 k-points) to 3.9 min (320 k-points, spin-polarised) on 16 vCPUs (AMD EPYC), summing to 7.7 min.", "The learned potential PET-OMat, finite-difference Hessian to precondition DFT's relaxation, 2 runs (4 atoms): 7 to 8 s each on 4 vCPUs (Intel Xeon).", "ABINIT, r²SCAN relaxation, 2 runs (4 atoms): 6.6 min (270 k-points, 5 steps) and 12 min (1,536 k-points, 3 steps) on 16 vCPUs (AMD EPYC).", "ABINIT, r²SCAN single point with band energies (4 atoms, 576 k-points, bands at 256 k-points): 4.1 min on 16 vCPUs (AMD EPYC).", "Together these used 8.2 vCPU-hours."]}}